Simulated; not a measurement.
{"formula": "Na3AlH6", "space_group": "P2_1/c", "property": "surface energy and band edges", "of": {"face": "(1 0 -1)", "termination": "H, with H at 0.58 Å beneath it as cut"}, "method": {"name": "r²SCAN on a slab, with HSE06 for the band edges that are marked so", "program": "dft", "known_error": "In our tests on ten faces, ionisation energies were on average 0.4 eV off in HSE06 and 0.8 in r²SCAN, and up to 1.1 and 1.7 too low (MgO), and seven faces' affinities 0.3 and 0.4 eV off on average, and up to 0.9 and 1.2; the surface energy is untested."}, "notes": ["The band edges are the crystal's own, and leave out the face's states in the gap.", "The cut isn't flat, but goes round some atoms.", "The slab is bare and stoichiometric. A learned potential (PET-OMat) chose its cut and starting positions, from which r²SCAN relaxed it, with its middle held. A reconstruction may have been missed.", "The remaining notes are on the crystal's structure and ground state.", "The gap in r²SCAN is typically 20 to 30% too narrow, by our tests."], "structure": {"cell": {"a": 5.312, "b": 5.503, "c": 9.297, "beta": 124.8}, "sites": [["Na", "2a", 0, 0, 0], ["Na", "4e", 0.2581, 0.0482, 0.7474], ["Al", "2d", 0.5, 0, 0.5], ["H", "4e", 0.1841, 0.045, 0.283], ["H", "4e", 0.2732, 0.6699, 0.0443], ["H", "4e", 0.3994, 0.2327, 0.0612]], "relaxed_in": "r²SCAN", "starting_structure": "a measured one, of the deuterated compound, from the Crystallography Open Database", "slab": {"atoms": 60, "thickness_A": 15.9, "surface_cell": {"a": 5.5, "b": 7.63, "gamma": 90.0}}}, "values": {"surface_energy_J_per_m2": 0.52, "ionisation_energy_eV": 5.03, "electron_affinity_eV": 1.48, "ionisation_energy_hse06_eV": 5.41, "electron_affinity_hse06_eV": 1.41, "gap_at_face_eV": 2.93, "filled_surface_states_above_valence_top_eV": 0.22, "empty_surface_states_below_conduction_bottom_eV": 0.4, "tensile_surface_stress_averaged_over_directions_N_per_m": 0.2, "outer_atoms_move_out_from_slab_middle_A": {"H": -0.21}}, "ground_state": {"method": "r²SCAN", "program": "dft", "energy_above_hull_meV_per_atom": 0, "magnetic_order": "none"}, "notes_on_the_results": {"notes": ["The cut breaks 23.8 Na–H (2.21 to 2.55 Å) bonds per nm², besides 4.8 Na–H (2.65 Å) contacts, for the two new faces together.", "Another cut of this face gives 0.48 J/m²."]}, "run_times": {"this_property": ["The learned potential PET-OMat, first guess at the structure, which DFT may not use (20 atoms): 14 s on 4 vCPUs (AMD EPYC).", "The learned potential PET-OMat, screening and relaxations of candidate slabs, 3 runs (at most 128 atoms): from 90 s (1 face) to 18 min (14 faces) on 16 vCPUs, summing to 23 min.", "r²SCAN single point, 11 runs (cell with vacuum): from 7 s (40 atoms, 9 k-points) to 35 s (60 atoms, 12 k-points) on 16 vCPUs (Intel Xeon), summing to 3.7 min.", "r²SCAN single point, 5 runs: from 6 s (20 atoms, 60 k-points) to 31 s (40 atoms, 6 k-points, cell with vacuum) on 4 vCPUs (Intel Xeon), summing to 2.1 min.", "r²SCAN single point, 2 runs (20 atoms): 5 s (60 k-points) and 10 s (4×4×4 k-mesh) on 4 vCPUs.", "r²SCAN single point (40 atoms, 16 k-points, cell with vacuum): 8 s on 16 vCPUs (AMD EPYC).", "r²SCAN relaxation in a fixed cell (40 atoms, 12 k-points, cell with vacuum, 5 steps): 23 s on 4 vCPUs (AMD EPYC 9R45).", "r²SCAN relaxation in a fixed cell, 9 runs (cell with vacuum): from 15 s (40 atoms, 12 k-points, 4 steps) to 39 s (60 atoms, 12 k-points, 5 steps) on 16 vCPUs (Intel Xeon), summing to 4.0 min.", "r²SCAN single point with band energies, 5 runs (60 atoms, cell with vacuum): from 60 s (12 k-points, bands at 29 k-points) to 88 s (16 k-points, bands at 38 k-points) on 16 vCPUs (Intel Xeon), summing to 5.7 min.", "r²SCAN single point with band energies, 2 runs (20 atoms, bands at 1 k-point): 5 s (24 k-points) and 6 s (36 k-points) on 4 vCPUs (Intel Xeon).", "HSE06 single point with band energies (20 atoms, 24 k-points, bands at 1 k-point): 11 s on 16 vCPUs (Intel Xeon).", "HSE06 single point, 5 runs (40 atoms, cell with vacuum): from 23 s to 33 s (both of those: 6 k-points) on 16 vCPUs (Intel Xeon), summing to 2.4 min.", "Together these used 11 vCPU-hours.", "These runs were for 5 cuts of its faces together."]}}